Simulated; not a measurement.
{"formula": "Cd4TeSe2S", "space_group": "I-42m", "property": "band gap under pressure", "method": {"name": "r²SCAN+rVV10, from cells of slightly less and more volume with the shape and atoms relaxed, at 0 K", "program": "dft", "known_error": "In our tests of r²SCAN on nine mostly stiff crystals without moments, the gap's dE/d ln V was on average 1.0 eV from the measured one and its dE/dP 7 meV per GPa, though a soft crystal's error per GPa can be many times that."}, "notes": ["The slopes leave out spin–orbit coupling, which can change them.", "The remaining notes are on the crystal's structure and ground state.", "Without spin–orbit coupling, a narrow gap in r²SCAN+rVV10 of a compound of Sb, Te, Hg or Tl can be too wide as well as too narrow.", "With spin–orbit coupling a gap in r²SCAN+rVV10 is usually too narrow, so it needn't be nearer the real one than the gap without."], "values": {"gap_slope_with_pressure_meV_per_GPa": 45.5, "gap_slope_with_log_volume_eV": -2.41, "least_direct_gap_slope_with_log_volume_eV": -2.41, "hydrostatic_bulk_modulus_GPa": 53.0}, "structure": {"cell": {"a": 6.148, "c": 12.239}, "sites": [["Cd", "8i", 0.2318, 0.2318, 0.3734], ["Te", "2a", 0, 0, 0], ["Se", "4d", 0, 0.5, 0.25], ["S", "2b", 0, 0, 0.5]], "relaxed_in": "r²SCAN+rVV10", "starting_structure": "a calculated one from the Alexandria database"}, "ground_state": {"method": "r²SCAN+rVV10", "program": "dft", "energy_above_hull_meV_per_atom": 11, "band_gap_eV": 1.08, "band_gap_with_spin_orbit_eV": 0.96, "magnetic_order": "none"}, "notes_on_the_results": {"notes": ["With 2% less and more volume (steps of 0.02 in ln V), and the shape and atoms relaxed, the pressure changes by +1.11 and −1.01 GPa, which is a bulk modulus of 53.0 GPa. Each 1% of volume changes a by 0.33% and c by 0.33%.", "The r²SCAN+rVV10 gap changes by +48 meV when squeezed and by −49 meV when stretched, so dE/d ln V is −2.41 eV and dE/dP is 45.5 meV per GPa.", "The gap stays direct, so the least direct gap has nearly the same slope."]}, "run_times": {"this_property": ["r²SCAN+rVV10 relaxation in a fixed cell, 5 runs (8 atoms, 200 k-points): from 6 s to 13 s (both of those: 2 steps) on 16 vCPUs (AMD EPYC), summing to 43 s.", "r²SCAN+rVV10 single point with band energies, 3 runs (8 atoms, bands at 31 k-points): from 11 s to 24 s (both of those: 36 k-points) on 4 vCPUs, summing to 59 s.", "Together these used 15 vCPU-minutes."]}}